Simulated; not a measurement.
{"formula": "Bi2W2O9", "space_group": "Pbcn", "property": "point defect", "of": {"defect": "O vacancy", "site": ["O", "8d", 0.2498, 0.0121, 0.414]}, "method": {"name": "DD-RSH-CAM supercell at one k-point, with the atoms held where r²SCAN left them after a search in PBEsol, and corrected for its size", "program": "VASP 6.6.1, with our DFT code for the band gap and the permittivities, and pydefect 0.10.1 for the correction", "known_error": "Seven anion vacancies' levels were 0.2 eV from measured ones on average."}, "caution": "Some of these results are doubtful; see the notes after them.", "values": {"host_band_gap_eV": 4.18, "stable_charges": null, "transition_levels": [{"charges": "+2/0", "above_valence_band_eV": null, "below_conduction_band_eV": null}]}, "structure": {"cell": {"a": 23.837, "b": 5.437, "c": 5.458}, "sites": [["Bi", "8d", 0.1963, 0.2282, 0.134], ["W", "8d", 0.0764, 0.2543, 0.6666], ["O", "4c", 0, 0.6911, 0.25], ["O", "8d", 0.0655, 0.0423, 0.4256], ["O", "8d", 0.0879, 0.4695, 0.9937], ["O", "8d", 0.1514, 0.1809, 0.7269], ["O", "8d", 0.2498, 0.0121, 0.414]], "relaxed_in": "r²SCAN", "starting_structure": "a measured one from the Crystallography Open Database"}, "ground_state": {"method": "r²SCAN", "program": "our DFT code", "energy_above_hull_meV_per_atom": 0, "magnetic_order": "none"}, "notes_on_the_results": {"notes": ["Charges from +2 to 0 were calculated, in a supercell of 208 atoms whose images lie 10.9 Å apart. There, at one mean-value k-point, away from Γ, VASP relaxed nine defect structures with PBEsol, and then, with r²SCAN, the best at each charge that the defect held. A relaxation stops, often at its first step in the second functional, once it is predicted to gain under 4 meV more in the first or 8 meV in the second, and that gain is counted. One that runs out of steps may have up to 50 meV left. The size correction (after Kumagai and Oba) uses a static permittivity of 31 to 56 by axis. Of three sites it is on the one that is lowest at a charge of +2, by 0.54 and 0.93 eV in PBEsol. Its other charges were started only there, and on another site its levels may differ. Of the five sites that O has, only three were calculated.", "VASP then ran DD-RSH-CAM on two of the defect's structures and on the perfect cell, with the atoms held. Those are the states that were stable in r²SCAN or might become so, and the hybrid hasn't tested any other charge. The valence-band top is the perfect cell's highest level, moved by r²SCAN's step from its k-point to the true top, and the gap of 4.2 eV is DD-RSH-CAM's by our DFT code. These values leave out spin–orbit coupling, which narrows the ground state's gap by 0.09 eV. DD-RSH-CAM's share of exact exchange falls from 100% at short range to 18% at long range, which is the inverse of the crystal's electronic permittivity, and is half way between at 0.4 Å. Where a band edge is made of d levels whose shell isn't full, DD-RSH-CAM's gap can be far too wide: by 1 to 3 eV in the monoxides from MnO to NiO (Liu et al., 2020, J. Phys.: Condens. Matter 32, 015502). In our tests it is 0.7 eV too wide in TiO₂, whose shell is empty, and in LiCoO₂, whose cobalt has no moment, it is 6.5 eV where HSE06 gives 4.2.", "As the Fermi level rises through the gap, the defect's charge seems to go from +2 to 0. (+2/0) isn't settled: at a charge of +1, the search for a trapped electron found only one that has at most a quarter of its orbital on any one atom, and whose depth this method can't give. Such a carrier can still be a small polaron that one atom shares with its neighbours. By r²SCAN or r²SCAN+rVV10, with the self-interaction taken out, most that we examined had over two thirds of their orbital on seven atoms. Whatever that state's energy, the charges +2 and 0 cross 3.23 eV above the valence-band top and 0.95 eV below the conduction-band bottom. The charge of 0 may not be stable at all, since the state at a charge of +1 may lie lower. No negative state was found to be stable in the gap.", "Counting from the valence-band top, the study from r²SCAN's energies, in HSE06's gap of 3.6 eV, has (+2/0) unsettled at 2.82 eV. Not all of that study's levels are settled.", "At a charge of +2, its 4 nearest Bi (at first 2.18 to 2.52 Å away) move by 0.1 to 0.4 Å outwards. At a charge of 0, its 4 nearest Bi (at first 2.18 to 2.52 Å away) move by up to 0.1 Å outwards and 0.3 Å inwards.", "No run was made at a negative charge, since the search stops where PBEsol shows no level of the defect's own for more electrons, so such a state isn't ruled out.", "The remaining notes are on the crystal's structure and ground state.", "Without spin–orbit coupling, a wide gap in r²SCAN of an oxide of Bi is typically within about 10% of the measured edge of absorption."]}, "run_times": {"this_property": ["Our DFT code, r²SCAN DFPT permittivity and Born charges with their ground state (52 atoms, 24 k-points, further k-points of its own for the field's response): 84 s on 16 vCPUs (AMD EPYC).", "Our DFT code, RPA@r²SCAN dielectric matrix at one q-point with its ground state (52 atoms, 2 k-points, 2,951 empty bands, 100 eV screening cutoff): 6.0 min on 16 vCPUs (AMD EPYC).", "Our DFT code, DD-RSH-CAM single point (52 atoms, 18 k-points): 5.5 min on 32 vCPUs (AMD EPYC).", "Our DFT code, DD-RSH-CAM's screened stand-in single point with band energies (52 atoms, 18 k-points, bands at 4 k-points): 8.8 min on 32 vCPUs (AMD EPYC).", "Our DFT code, r²SCAN single point (52 atoms, 18 k-points): 34 s on 4 vCPUs (AMD EPYC).", "Our DFT code, HSE06 single point with band energies (52 atoms, 18 k-points, bands at 4 k-points): 5.3 min on 32 vCPUs (AMD EPYC).", "Our DFT code, r²SCAN single point with band energies (52 atoms, 30 k-points, bands at 4 k-points): 18 s on 16 vCPUs (AMD EPYC).", "Our DFT code, r²SCAN DFPT Γ-point phonons, permittivity and Born charges with their ground state (52 atoms, 24 k-points, further k-points of its own for the field's response): 6.8 min on 16 vCPUs (AMD EPYC).", "pydefect, finite-size charge corrections, 14 runs: 3 to 9 s each on 4 vCPUs (AMD EPYC), summing to 74 s.", "Its runs, timed or not, include those on the perfect crystal, and the semilocal search for the defect's structures."]}}